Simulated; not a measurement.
{"material": "CuAuSn", "structure_type": "space group I4/mmm", "space_group": "I4/mmm (139)", "method": "Plane-wave PAW DFT, on a perfect, fully ordered crystal. r²SCAN, PBEsol and RPBE each relaxed it at 0 K within its space group, and searched its primitive cell for a lower electronic or magnetic state. Each keeps its own lattice. The main method is r²SCAN, whose lattice and moments any further method takes, with no such search. Spin–orbit coupling is left out unless it's named. The linearised Boltzmann equation was solved with harmonic phonons and their couplings from density-functional perturbation theory. It leaves out thermal expansion, anharmonicity, defects, and scattering by other electrons or by spins. A mean resistivity is that of the mean conductivity. A mean free path is the Fermi surface's ρλ over the resistivity, unless it's weighted by the current.", "lab_check": "This method missed its lab check. At room temperature the main method differed from the measured phonon-limited resistivities of 10 compounds by a factor of 1.6 on average (7 too low). Studies of one compound can differ by 70%. It differed from 16 less certain values, most of which include defects' resistance, by a factor of 1.9 on average (15 too low).", "conventional_cell_by_method": {"r²SCAN": {"a_A": 4.1184, "c_A": 12.7925}, "PBEsol": {"a_A": 4.081, "c_A": 12.7779}, "RPBE": {"a_A": 4.2151, "c_A": 13.0937}}, "primitive_cell_in_r²SCAN": {"vectors_A": [[-2.0592, 2.0592, 6.3963], [2.0592, -2.0592, 6.3963], [2.0592, 2.0592, -6.3963]], "fractional_sites": [["Cu", 0.5, 0.0, 0.5], ["Cu", 0.0, 0.5, 0.5], ["Au", 0.131, 0.131, 0.0], ["Au", 0.869, 0.869, 0.0], ["Sn", 0.3457, 0.3457, 0.0], ["Sn", 0.6543, 0.6543, 0.0]]}, "by_method": {"r²SCAN": {"resistivity_uohm_cm": {"295 K": {"along a": 9.21, "along c": 15.3, "mean": 10.6}, "373 K": {"along a": 11.7, "along c": 19.4, "mean": 13.5}, "673 K": {"along a": 21.3, "along c": 35.4, "mean": 24.6}}, "at_295_K": {"mean_free_path_nm": {"along a": 10.2, "along c": 10.4}, "current_weighted_mean_free_path_nm": {"along a": 11.0, "along c": 10.8}}, "on_the_0_K_Fermi_surface": {"electron_phonon_coupling": 0.467, "transport_coupling": {"along a": 0.505, "along c": 0.446}, "log_mean_phonon_meV": 7.46, "squared_plasma_energy_eV2": {"along a": 63.4, "along c": 34.0}}}, "PBEsol": {"resistivity_uohm_cm": {"295 K": {"along a": 8.67, "along c": 14.7, "mean": 10.0}, "373 K": {"along a": 11.0, "along c": 18.7, "mean": 12.7}, "673 K": {"along a": 20.0, "along c": 34.0, "mean": 23.2}}, "at_295_K": {"mean_free_path_nm": {"along a": 10.6, "along c": 10.8}, "current_weighted_mean_free_path_nm": {"along a": 11.4, "along c": 11.3}}, "on_the_0_K_Fermi_surface": {"electron_phonon_coupling": 0.434, "transport_coupling": {"along a": 0.466, "along c": 0.413}, "log_mean_phonon_meV": 7.56, "squared_plasma_energy_eV2": {"along a": 61.8, "along c": 32.4}}}, "RPBE": {"resistivity_uohm_cm": {"295 K": {"along a": 12.2, "along c": 17.2, "mean": 13.5}, "373 K": {"along a": 15.6, "along c": 21.9, "mean": 17.2}, "673 K": {"along a": 28.4, "along c": 40.0, "mean": 31.5}}, "at_295_K": {"mean_free_path_nm": {"along a": 8.08, "along c": 8.2}, "current_weighted_mean_free_path_nm": {"along a": 8.66, "along c": 8.56}}, "on_the_0_K_Fermi_surface": {"electron_phonon_coupling": 0.562, "transport_coupling": {"along a": 0.576, "along c": 0.532}, "log_mean_phonon_meV": 6.33, "squared_plasma_energy_eV2": {"along a": 54.8, "along c": 36.2}}}, "r²SCAN with spin–orbit coupling": {"resistivity_uohm_cm": {"295 K": {"along a": 10.0, "along c": 17.9, "mean": 11.7}, "373 K": {"along a": 12.7, "along c": 22.7, "mean": 14.9}, "673 K": {"along a": 22.9, "along c": 40.9, "mean": 26.9}}, "at_295_K": {"mean_free_path_nm": {"along a": 9.52, "along c": 9.29}, "current_weighted_mean_free_path_nm": {"along a": 10.3, "along c": 9.77}}, "on_the_0_K_Fermi_surface": {"electron_phonon_coupling": 0.489, "transport_coupling": {"along a": 0.527, "along c": 0.469}, "log_mean_phonon_meV": 7.43, "squared_plasma_energy_eV2": {"along a": 60.8, "along c": 30.6}}}}, "mean_resistivity_at_295_K": {"range_across_methods_as_percent_of_their_mean": 30.0, "over_copper's_in_the_same_functional": {"r²SCAN": 6.4, "PBEsol": 6.19, "RPBE": 7.26, "r²SCAN with spin–orbit coupling": 7.08}}, "convergence_in_r²SCAN_at_295_K": {"meshes": {"electrons": [20, 20, 20], "phonons": [4, 4, 4], "scattering": [16, 16, 16]}, "compared_with": "only a scattering mesh of half the divisions", "largest_change_of_the_resistivity_along_an_axis_percent": -0.3}, "run_times": ["r²SCAN relaxation of the crystal, with a search for lower electronic states, in the DFT code (6 atoms): 464 s on 32 vCPUs (AMD EPYC 9755).", "PBEsol relaxation of the crystal, with a search for lower electronic states, in the DFT code (6 atoms): 179 s on 32 vCPUs (AMD EPYC).", "RPBE relaxation of the crystal, with a search for lower electronic states, in the DFT code (6 atoms): 208 s on 32 vCPUs (AMD EPYC).", "r²SCAN phonons and phonon-limited resistivity, in the DFT code, 2 runs (6 atoms): 273 to 277 s each on one H100.", "PBEsol phonons and phonon-limited resistivity, in the DFT code, 2 runs (6 atoms): 120 to 131 s each on one H100.", "RPBE phonons and phonon-limited resistivity, in the DFT code, 2 runs (6 atoms): 130 to 136 s each on one H100.", "r²SCAN with spin–orbit coupling phonons and phonon-limited resistivity, in the DFT code, 2 runs (6 atoms): 1,117 to 1,340 s each on one H100."]}